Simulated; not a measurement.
{"formula": "BiSb3Te6", "space_group": "Cm", "property": "phonon spectrum", "method": {"name": "harmonic phonons by finite displacements in r²SCAN+rVV10", "program": "The DFT code for the forces and phonopy 4.13 for the dynamical matrices, with our own scripts for the force constants, their interpolation and the sums", "known_error": "In our tests of r²SCAN on insulators without moments, the highest optical frequency at Γ, without any longitudinal shift, was typically 1.3% from the measured one (91 crystals) and the entropy at 298 K 1.2% (62), with nine in ten within about 6 and 4%, but one soft polar mode was 30% too low. Those tests had phonopy's usual interpolation, and not this one, which hasn't been tested against measurement. It's least sure for the softest sound waves, which it can make too stiff or too soft, and so for the displacements, above all in layers, chains or molecules."}, "notes": ["The force constants are from frozen waves at 6 distinct wavevectors, on a superlattice that is at least 8 Å across. One further wave was calculated apart, and the interpolation doesn't use it.", "The LO–TO splitting is from Born charges and ε∞ found by perturbation theory with r²SCAN.", "The sums over the modes are given whether or not the crystal survives to each temperature, and leave out anharmonicity and thermal expansion.", "An instability between the calculated wavevectors could be missed, as could a weak one to a uniform strain.", "The Debye temperature is that of a Debye spectrum with the same mean frequency, and can lie far from the usual one, which rests on the sound waves.", "Wavevectors q are in the reciprocal axes of the conventional cell.", "The vibrations are calculated without spin–orbit coupling, which can shift them with such heavy atoms.", "The remaining notes are on the crystal's structure and ground state.", "The ground state's two gaps alone don't show whether spin–orbit coupling has inverted the bands.", "Without spin–orbit coupling, the gap in r²SCAN+rVV10 of a compound of Pb, Bi or Po can be far wider than the real one, as it is in PbTe and Bi₂Te₃.", "With spin–orbit coupling a gap in r²SCAN+rVV10 is usually too narrow, unless the bands are inverted, so it needn't be nearer the real one than the gap without."], "caution": "Some of these results are doubtful; see the notes after them.", "values": {"has_imaginary_modes": false, "highest_frequency_cm-1": 169, "optical_frequencies_at_gamma_cm-1": [33, 43, 45, 46, 59, 60, 62, 63, 67, 70, 75, 77, 85, 99, 100, 101, 104, 105, 106, 108, 112, 113, 114, 131, 148, 153, 167], "frequencies_at_zone_boundary_cm-1": {"q = (1, 0, 0)": [16, 16, 25, 36, 42, 42, 46, 58, 59, 60, 63, 78, 79, 81, 85, 86, 94, 101, 102, 104, 105, 107, 108, 110, 112, 118, 133, 151, 160, 169], "q = (1, 0, 1/2)": [29, 30, 33, 34, 41, 44, 50, 52, 64, 67, 67, 68, 68, 75, 76, 77, 95, 98, 100, 100, 108, 109, 110, 114, 124, 134, 137, 139, 151, 153], "q = (1/2, 1/2, 1/2)": [32, 34, 42, 46, 58, 58, 60, 62, 64, 67, 72, 75, 78, 80, 82, 87, 95, 100, 100, 102, 103, 104, 106, 107, 109, 112, 129, 132, 151, 151], "q = (0, 0, 1/2)": [32, 35, 36, 37, 43, 47, 48, 50, 59, 61, 63, 64, 77, 78, 82, 84, 97, 99, 101, 102, 104, 108, 111, 115, 123, 135, 137, 144, 151, 154], "q = (1/2, 1/2, 0)": [38, 39, 44, 48, 58, 60, 63, 64, 66, 67, 70, 72, 73, 75, 78, 86, 96, 98, 103, 105, 106, 107, 108, 110, 118, 121, 128, 130, 136, 138]}, "dispersion_cm-1": {"(ζ, 0, 0)": {"ζ = 0": [0, 0, 0, 33, 43, 45, 46, 59, 60, 62, 63, 67, 70, 75, 77, 85, 99, 100, 101, 103, 105, 106, 108, 113, 113, 117, 131, 151, 158, 168], "ζ = 1/2*": [13, 13, 17, 34, 43, 43, 45, 59, 60, 63, 64, 70, 75, 78, 79, 85, 97, 100, 102, 104, 105, 107, 108, 112, 113, 118, 132, 151, 159, 169], "ζ = 1": [16, 16, 25, 36, 42, 42, 46, 58, 59, 60, 63, 78, 79, 81, 85, 86, 94, 101, 102, 104, 105, 107, 108, 110, 112, 118, 133, 151, 160, 169]}, "(0, ζ, 0)": {"ζ = 0": [0, 0, 0, 33, 43, 45, 46, 59, 62, 62, 67, 70, 73, 77, 85, 99, 100, 101, 103, 104, 106, 108, 112, 113, 114, 131, 136, 148, 153, 167], "ζ = 1/2*": [38, 39, 44, 48, 58, 61, 63, 64, 65, 69, 70, 71, 73, 76, 78, 86, 96, 98, 104, 105, 106, 107, 109, 110, 118, 121, 129, 130, 136, 138], "ζ = 1": [16, 16, 25, 36, 42, 42, 46, 58, 59, 60, 63, 78, 79, 81, 85, 86, 94, 101, 102, 104, 105, 107, 108, 110, 112, 118, 133, 151, 160, 169]}, "(0, 0, ζ)": {"ζ = 0": [0, 0, 0, 33, 43, 45, 46, 60, 61, 63, 65, 67, 75, 76, 85, 99, 100, 101, 103, 105, 106, 107, 112, 113, 114, 130, 137, 148, 154, 167], "ζ = 1/4*": [20, 21, 28, 37, 42, 46, 52, 55, 56, 62, 63, 71, 77, 79, 88, 91, 96, 98, 101, 103, 104, 108, 110, 112, 117, 132, 140, 145, 154, 160], "ζ = 1/2": [32, 35, 36, 37, 43, 47, 48, 50, 59, 61, 63, 64, 77, 78, 82, 84, 97, 99, 101, 102, 104, 108, 111, 115, 123, 135, 137, 144, 151, 154]}}, "density_of_states": {"bin_width_cm-1": 10, "percent_of_modes": [0, 0, 1, 7, 8, 8, 10, 7, 9, 12, 15, 6, 3, 6, 5, 2, 0]}, "mean_frequency_cm-1": 87, "mean_frequency_by_element_cm-1": {"Bi": 68, "Sb": 88, "Te": 89}, "debye_temperature_of_the_mean_frequency_K": 167, "widest_gap_cm-1": 0, "zero_point_energy_meV_per_atom": 16.2, "vibrational_free_energy_meV_per_atom": {"50 K": 14, "100 K": 5, "200 K": -28, "298 K": -73, "600 K": -256, "1000 K": -559}, "vibrational_entropy_J_per_K_mol_atoms": {"50 K": 10.2, "100 K": 23.2, "200 K": 39.2, "298 K": 48.9, "600 K": 66.2, "1000 K": 78.9}, "isochoric_heat_capacity_J_per_K_mol_atoms": {"50 K": 15.2, "100 K": 21.7, "200 K": 24.0, "298 K": 24.5, "600 K": 24.8, "1000 K": 24.9}, "isochoric_specific_heat_at_298_K_J_per_g_K": 0.183, "mean_on_site_force_constant_N_per_m": {"Bi": 72, "Sb": 67, "Te": 66}, "rms_displacement_along_one_axis_at_298_K_Å": {"Bi": 0.121, "Sb": 0.127, "Te": 0.11}, "rms_displacement_along_one_axis_at_0_K_Å": {"Bi": 0.039, "Sb": 0.045, "Te": 0.041}, "rms_displacement_by_axis_at_298_K_Å": {"Bi": {"a": 0.135, "b": 0.107, "c": 0.12}, "Sb": {"a": 0.144, "b": 0.113, "c": 0.121}, "Te": {"a": 0.112, "b": 0.104, "c": 0.114}}}, "structure": {"cell": {"a": 20.88, "b": 4.313, "c": 7.473, "beta": 96.87}, "sites": [["Bi", "2a", 0, 0, 0], ["Sb", "2a", 0.1931, 0, 0.3981], ["Sb", "2a", 0.4961, 0, 0.5022], ["Sb", "2a", 0.6881, 0, 0.8981], ["Te", "2a", 0.095, 0, 0.6962], ["Te", "2a", 0.2715, 0, 0.0896], ["Te", "2a", 0.4147, 0, 0.7988], ["Te", "2a", 0.5965, 0, 0.2028], ["Te", "2a", 0.7718, 0, 0.5937], ["Te", "2a", 0.9153, 0, 0.3132]], "relaxed_in": "r²SCAN+rVV10", "starting_structure": "a calculated one from the Alexandria database"}, "ground_state": {"method": "r²SCAN+rVV10", "program": "dft", "energy_above_hull_meV_per_atom": 0, "magnetic_order": "none"}, "notes_on_the_results": {"notes": ["For the interpolation, each force constant, apart from the dipoles' part, which is summed by Ewald's method, is shared among its pair's periodic images, with weights that fall as the seventh power of their distance, and the shares are then adjusted to meet Born and Huang's conditions of rotational invariance and zero stress. That leaves the modes at the superlattice's own wavevectors as they were calculated.", "Calculated apart, the lowest mode is 18 cm⁻¹ at q = (2/5, 0, 1/5), where the interpolation gives 16.", "The optical frequencies at Γ are without the shift of the longitudinal modes, which takes none above the highest.", "The zone's boundary is listed only where a wave doubles the cell. The softest mode there has 45% of its kinetic energy on Te, 35% on Sb and 20% on Bi.", "The spectrum has no gap wider than 6 cm⁻¹.", "The displacements are rough, since they rest on long waves that slide layers, chains or molecules past one another.", "The dispersion's lines are in the reciprocal axes of the conventional cell, and run from Γ up to the wave that doubles the primitive cell. A point with * is interpolated, which is least sure for the lowest branches, and can make a real mode imaginary, or an imaginary one real. At ζ = 0 the longitudinal modes have their shift for that direction. On a superlattice under 10 Å across, a low mode with * can be off by half or more, as one was in our test of HfVGe."]}, "run_times": {"this_property": ["r²SCAN+rVV10 single point, 189 runs: from 17 s (10 atoms, 160 k-points) to 5.4 min (50 atoms, 40 k-points) on 16 vCPUs (AMD EPYC), summing to 3.8 h.", "r²SCAN DFPT permittivity and Born charges with their ground state (10 atoms, 135 k-points, 675-point k-mesh for the density and further k-points of its own for the field's response): 6.2 min on 16 vCPUs (AMD EPYC).", "phonopy, phonon spectrum and thermal properties from given force constants (10 atoms): 3 s on 4 vCPUs (Intel Xeon).", "phonopy, phonon spectrum and thermal properties from given force constants (10 atoms): 26 s on 1 vCPU (Intel Xeon).", "phonopy, phonon density of states from given force constants (10 atoms): 10 s on 1 vCPU (Intel Xeon).", "phonopy, phonon dispersion from given force constants (10 atoms): 1 s on 1 vCPU (Intel Xeon).", "Together these used 62 vCPU-hours."]}}